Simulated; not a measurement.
{"material": "amorphous SiO₂/largely crystalline HfO₂ with an oxide layer of 50% Ga and 50% Tc", "family": "dipole layers between amorphous silica and largely crystalline hafnia", "design": {"dopant": "Ga", "codopant": "Tc", "share": 50}, "added_cations_1e14_per_cm2": {"Ga": 3.63, "Tc": 3.63}, "method": "Learned potentials made this structure. NEP89 quenched the two films, and PET-MAD relaxed them, and then, with every mass set to 25 u, melted the middle of the stack at 5000 K, held it at 3200 K for 4.5 ps, cooled it to 1400 K in 9 ps and then to 100 K, and relaxed it. r²SCAN at 500 eV (PAW, Γ point, dipole correction) then relaxed it for up to 12 steps, towards 0.12 eV/Å. Atoms tagged 0 stayed where the potentials put them, and those tagged 2 moved as one body. The undoped stacks' and crystalline oxides' values were calculated beforehand in the DFT code, with the same PAW files. A threshold shift is the vacuum step of a blank, which is the same stack with a layer of HfO₂, less this stack's. In trials with Tc alone, no chain of bonds joined the silica to the hafnia in 8 of 11 cells. The shift of such a cell is that of two separate faces with the oxide between them, and not of a bonded gate stack.", "check_against_measurements": "This method missed its check: for six elements, differences between mean shifts were 0.32 V off, where 0.25 was allowed and predicting no change gives 0.44. That supports a large change's direction, and not its size. The other quantities are unchecked. No measured shift was compared for Ga. No measured shift was compared for Tc.", "limits": "There is no silicon channel, gate metal or fixed charge, and the layer was put at the interface by hand. The potentials have no explicit long-range electrostatics. PET-MAD's energies favour large dipoles more than r²SCAN's do, so it probably exaggerates differences between layers. The slab's free faces can set its gap. The melt's height is fixed by an assumed volume for each oxide, which the added thickness mostly repeats.", "note": "This is one small glass. Its step scatters from glass to glass by 0.6 to 1.2 V, depending on the layer, so only the mean of many is a prediction. A state's shares are as the DFT code divides it among the atoms, and another division would give other shares.", "zero_of_the_shifts": "The blank only adds HfO₂ to HfO₂, which should shift nothing, yet its vacuum step lies 0.26 ± 0.05 V from that of the stack with no layer, for an unknown cause. So the zero of these shifts is unsure by about that much, and those from the blank were mostly more negative than the measured ones. This layer's mean shift is negative from the blank and positive from the stack with no layer, so the calculation doesn't show which way it moves a threshold.", "threshold_shift_of_all_cells_V": {"mean": -0.066, "standard_error": 0.079, "cells": 108, "mean_from_the_stack_with_no_layer": 0.228}, "r2SCAN": {"vacuum_step_hafnia_less_silica_eV": -2.347, "slab_gap_eV": 0.999, "highest_filled_state_shares": {"O": 0.95, "Si": 0.03, "Hf": 0.0, "Tc": 0.0, "Ga": 0.02}, "lowest_empty_state_shares": {"O": 0.49, "Si": 0.0, "Hf": 0.01, "Tc": 0.48, "Ga": 0.02}, "threshold_shift_V": 1.057, "largest_force_left_eV_per_angstrom": 0.26, "dopants": {"Ga": {"effective_coordination_number": 4.37, "oxygen_bond_angstrom": 1.872, "share_of_its_oxygens_on_Si": 0.12, "share_of_its_oxygens_on_Hf": 0.56}, "Tc": {"effective_coordination_number": 3.9, "oxygen_bond_angstrom": 1.711, "share_of_its_oxygens_on_Si": 0.0, "share_of_its_oxygens_on_Hf": 0.25}}, "Si_O_Si_bridges": 47, "oxygens_on_one_Si": 2, "O_O_bonds": 0}, "structure_from_the_learned_potentials": {"cell_angstrom": [10.5, 10.5, 30.0], "elements": "O O O Si O Si Si Si Si O O O Si O O Si O O Si O Si O O Si O Si O Si O Si O O O O O Si O O Si O Si O O O O O O Si O O O O O O O Si O Si Si Si Si O Si O O O O O Si O O O O Hf O Hf Hf O O O O O O O O O Hf Hf O O O Hf O Hf O O O O Hf O Hf O O O Hf O Hf Hf O O O O Hf Hf Hf O Hf Hf O Hf O O O Hf Hf Hf O O O Hf O Hf O O O O O O O O Hf O O O Tc Ga Tc O Tc O O O O O Ga O O O O O O Ga O O O O O Ga O O O Tc", "tags": "1010011110010111110000110000100011111101010100100001000111101011010101002212212212222111212111222221221121112122122111121111221212211121211112221111111111111111111111111111", "positions_angstrom": [[2.747, 5.464, 10.106], [8.64, 5.703, 7.338], [2.272, 9.814, 8.915], [5.654, 4.928, 6.528], [6.681, 10.021, 8.638], [5.962, 0.935, 8.901], [0.606, 4.103, 11.642], [2.327, 6.575, 11.443], [1.663, 4.864, 9.077], [6.353, 4.644, 7.975], [8.553, 8.902, 7.22], [0.869, 2.585, 12.102], [1.719, 0.686, 8.319], [8.251, 0.897, 11.821], [7.822, 6.169, 11.656], [9.257, 10.227, 11.238], [4.615, 0.701, 9.773], [0.29, 0.109, 11.6], [2.967, 1.622, 5.75], [2.766, 3.223, 5.439], [8.082, 9.222, 8.717], [2.188, 3.916, 7.808], [7.877, 7.827, 9.541], [1.346, 1.303, 11.238], [8.873, 7.211, 5.191], [7.969, 4.474, 8.185], [9.904, 9.843, 5.179], [2.728, 4.519, 6.392], [9.612, 4.466, 12.132], [0.227, 0.651, 5.72], [0.451, 7.987, 6.56], [4.494, 1.259, 5.256], [7.256, 3.452, 11.856], [9.11, 10.123, 9.61], [8.352, 4.499, 9.726], [2.812, 8.323, 9.165], [1.324, 1.549, 9.626], [6.25, 8.137, 11.596], [8.563, 2.838, 5.797], [2.886, 1.17, 11.704], [8.208, 5.837, 5.767], [6.909, 1.886, 9.811], [2.876, 1.287, 7.344], [5.603, 1.387, 12.071], [8.455, 3.114, 7.411], [5.592, 3.574, 5.663], [1.607, 5.209, 12.296], [9.53, 8.482, 6.006], [0.432, 0.506, 7.335], [6.58, 5.996, 5.72], [1.726, 0.815, 5.058], [1.865, 7.736, 10.324], [4.114, 5.325, 6.654], [0.811, 6.047, 8.347], [7.326, 1.817, 5.382], [7.721, 7.7, 11.159], [4.246, 9.582, 11.947], [4.345, 0.582, 11.386], [4.675, 8.161, 11.297], [1.43, 6.865, 7.095], [7.02, 1.902, 11.434], [1.761, 5.754, 5.943], [8.229, 4.643, 11.329], [0.597, 4.097, 10.023], [8.563, 4.352, 5.111], [3.9, 6.893, 11.927], [5.712, 1.647, 7.495], [4.352, 8.258, 9.697], [5.797, 2.002, 5.924], [8.792, 8.758, 11.823], [2.737, 7.598, 7.725], [9.898, 2.016, 5.416], [8.238, 2.962, 23.129], [9.712, 9.961, 24.513], [6.618, 8.23, 17.158], [9.714, 2.961, 24.514], [1.875, 8.21, 23.41], [6.892, 8.266, 21.276], [0.508, 4.709, 24.881], [2.988, 6.46, 23.126], [9.811, 4.757, 15.716], [5.709, 6.462, 22.932], [8.567, 1.212, 24.942], [3.316, 4.711, 24.94], [8.236, 6.464, 23.13], [0.104, 7.348, 15.532], [5.496, 2.959, 20.785], [2.776, 8.407, 19.454], [0.507, 8.211, 24.884], [7.092, 6.497, 19.364], [5.708, 9.961, 22.933], [5.542, 9.987, 20.79], [4.116, 10.004, 19.253], [0.306, 6.365, 20.73], [0.461, 2.96, 22.926], [5.756, 1.21, 24.889], [2.99, 2.961, 23.125], [8.567, 8.213, 24.942], [4.462, 2.96, 24.516], [4.073, 2.884, 19.272], [7.125, 1.212, 23.417], [3.315, 1.212, 24.939], [4.377, 7.234, 18.391], [3.823, 3.202, 15.45], [7.127, 4.712, 23.416], [1.554, 7.599, 12.648], [5.665, 6.533, 20.869], [0.288, 9.931, 20.887], [0.459, 9.96, 22.927], [1.572, 4.622, 21.25], [0.459, 6.461, 22.927], [8.568, 4.714, 24.941], [8.036, 8.29, 19.27], [7.123, 8.212, 23.419], [1.877, 4.709, 23.41], [1.57, 1.2, 21.309], [2.778, 4.451, 19.547], [2.917, 1.188, 19.621], [9.635, 8.22, 20.5], [4.459, 9.96, 24.517], [1.531, 10.064, 19.354], [2.746, 0.653, 14.696], [6.848, 2.925, 19.321], [1.027, 6.432, 17.347], [1.876, 1.211, 23.41], [9.712, 6.461, 24.513], [1.601, 8.228, 21.253], [5.756, 4.71, 24.886], [7.1, 10.082, 19.392], [4.46, 6.46, 24.516], [5.711, 2.96, 22.932], [8.194, 4.602, 19.535], [7.297, 4.073, 14.684], [10.02, 5.87, 18.8], [3.314, 8.211, 24.938], [4.338, 1.196, 21.1], [0.507, 1.212, 24.881], [6.838, 1.263, 21.278], [1.936, 6.415, 19.498], [6.882, 4.685, 21.251], [0.14, 2.873, 20.792], [2.987, 9.961, 23.126], [8.236, 9.962, 23.129], [5.755, 8.211, 24.891], [5.094, 7.516, 16.835], [8.004, 1.393, 19.629], [8.135, 5.025, 15.767], [9.216, 8.3, 17.716], [2.657, 1.865, 15.839], [7.636, 4.698, 17.393], [9.555, 4.758, 21.07], [8.437, 9.732, 15.274], [2.568, 4.944, 17.591], [8.612, 0.881, 17.699], [1.205, 6.833, 14.136], [1.958, 8.052, 17.613], [4.216, 8.586, 15.911], [9.291, 2.946, 19.3], [6.474, 1.187, 15.96], [7.883, 6.738, 15.347], [1.121, 2.527, 15.84], [3.462, 4.905, 15.976], [2.085, 5.914, 15.412], [4.406, 4.95, 20.655], [1.539, 2.831, 19.358], [2.958, 1.194, 17.404], [8.962, 1.976, 15.186], [9.023, 8.134, 15.945], [4.379, 8.086, 20.833], [9.524, 0.951, 20.696], [5.076, 5.903, 16.044], [8.109, 0.821, 16.042]]}, "structure_after_r2SCAN": {"cell_angstrom": [10.5, 10.5, 30.0], "elements": "O O O Si O Si Si Si Si O O O Si O O Si O O Si O Si O O Si O Si O Si O Si O O O O O Si O O Si O Si O O O O O O Si O O O O O O O Si O Si Si Si Si O Si O O O O O Si O O O O Hf O Hf Hf O O O O O O O O O Hf Hf O O O Hf O Hf O O O O Hf O Hf O O O Hf O Hf Hf O O O O Hf Hf Hf O Hf Hf O Hf O O O Hf Hf Hf O O O Hf O Hf O O O O O O O O Hf O O O Tc Ga Tc O Tc O O O O O Ga O O O O O O Ga O O O O O Ga O O O Tc", "tags": "1010011110010111110000110000100011111101010100100001000111101011010101002212212212222111212111222221221121112122122111121111221212211121211112221111111111111111111111111111", "positions_angstrom": [[2.739, 5.422, 10.093], [8.64, 5.703, 7.338], [2.261, 9.81, 8.922], [5.654, 4.928, 6.528], [6.681, 10.021, 8.638], [5.964, 0.938, 8.894], [0.574, 3.94, 11.588], [2.512, 6.527, 11.392], [1.642, 4.844, 9.055], [6.353, 4.644, 7.975], [8.553, 8.902, 7.22], [0.692, 2.416, 12.055], [1.719, 0.686, 8.319], [8.298, 0.875, 11.79], [7.81, 6.168, 11.667], [9.289, 10.19, 11.215], [4.604, 0.731, 9.761], [0.351, -0.041, 11.561], [2.967, 1.622, 5.75], [2.766, 3.223, 5.439], [8.082, 9.222, 8.717], [2.188, 3.916, 7.808], [7.913, 7.81, 9.525], [1.356, 1.195, 11.23], [8.873, 7.211, 5.191], [7.969, 4.474, 8.185], [9.904, 9.843, 5.179], [2.728, 4.519, 6.392], [9.644, 4.487, 12.106], [0.227, 0.651, 5.72], [0.451, 7.987, 6.56], [4.494, 1.259, 5.256], [7.283, 3.438, 11.848], [9.123, 10.115, 9.594], [8.368, 4.505, 9.725], [2.856, 8.343, 9.149], [1.355, 1.532, 9.642], [6.327, 8.241, 11.552], [8.563, 2.838, 5.797], [2.894, 1.167, 11.757], [8.208, 5.837, 5.767], [6.918, 1.879, 9.807], [2.876, 1.287, 7.344], [5.636, 1.352, 12.063], [8.455, 3.114, 7.411], [5.592, 3.574, 5.663], [1.76, 4.812, 12.274], [9.53, 8.482, 6.006], [0.432, 0.506, 7.335], [6.58, 5.996, 5.72], [1.726, 0.815, 5.058], [2.001, 7.756, 10.392], [4.114, 5.325, 6.654], [0.811, 6.047, 8.347], [7.326, 1.817, 5.382], [7.769, 7.695, 11.138], [4.241, 9.562, 11.862], [4.357, 0.586, 11.365], [4.768, 8.179, 11.197], [1.43, 6.865, 7.095], [7.053, 1.877, 11.422], [1.761, 5.754, 5.943], [8.234, 4.649, 11.319], [0.592, 4.042, 9.985], [8.563, 4.352, 5.111], [4.108, 6.822, 11.765], [5.712, 1.647, 7.495], [4.422, 8.297, 9.605], [5.797, 2.002, 5.924], [8.851, 8.726, 11.808], [2.737, 7.598, 7.725], [9.898, 2.016, 5.416], [8.43, 1.385, 22.784], [9.903, 8.384, 24.168], [6.824, 6.562, 16.762], [9.905, 1.384, 24.168], [2.066, 6.634, 23.065], [7.092, 6.68, 20.942], [0.699, 3.132, 24.536], [3.179, 4.884, 22.78], [10.306, 3.324, 15.642], [5.9, 4.886, 22.586], [8.758, -0.365, 24.597], [3.507, 3.134, 24.594], [8.428, 4.887, 22.784], [0.371, 5.979, 15.305], [5.688, 1.402, 20.438], [2.99, 6.842, 19.104], [0.698, 6.635, 24.539], [7.288, 4.921, 19.017], [5.899, 8.384, 22.587], [5.735, 8.413, 20.446], [4.33, 8.435, 18.908], [0.518, 4.812, 20.377], [0.653, 1.383, 22.58], [5.947, -0.366, 24.543], [3.181, 1.384, 22.78], [8.759, 6.636, 24.597], [4.653, 1.383, 24.17], [4.272, 1.316, 18.938], [7.316, -0.365, 23.072], [3.506, -0.365, 24.594], [4.618, 5.604, 18.068], [3.887, 1.663, 15.019], [7.318, 3.135, 23.07], [1.81, 7.141, 12.796], [5.856, 4.955, 20.52], [0.501, 8.362, 20.541], [0.65, 8.383, 22.581], [1.783, 3.043, 20.889], [0.651, 4.885, 22.582], [8.76, 3.137, 24.596], [8.246, 6.716, 18.998], [7.314, 6.636, 23.074], [2.068, 3.133, 23.065], [1.764, -0.37, 20.965], [2.975, 2.882, 19.17], [3.127, -0.384, 19.275], [9.836, 6.651, 20.223], [4.65, 8.384, 24.171], [1.75, 8.497, 19.014], [3.312, -1.053, 14.415], [7.035, 1.38, 18.978], [1.258, 4.892, 16.989], [2.067, -0.365, 23.064], [9.904, 4.885, 24.168], [1.81, 6.649, 20.902], [5.948, 3.134, 24.541], [7.293, 8.494, 19.071], [4.651, 4.883, 24.171], [5.902, 1.383, 22.586], [8.399, 3.05, 19.208], [7.915, 2.58, 14.31], [10.187, 4.399, 18.464], [3.506, 6.634, 24.592], [4.542, -0.374, 20.756], [0.698, -0.365, 24.536], [7.046, -0.298, 20.927], [2.137, 4.835, 19.13], [7.079, 3.118, 20.914], [0.354, 1.305, 20.438], [3.178, 8.385, 22.781], [8.427, 8.385, 22.784], [5.946, 6.634, 24.546], [5.287, 5.888, 16.49], [8.181, -0.17, 19.273], [8.61, 3.509, 15.501], [9.384, 6.963, 17.455], [2.908, 0.194, 15.44], [7.916, 3.112, 17.034], [9.766, 3.201, 20.718], [8.502, 8.193, 14.941], [2.728, 3.338, 17.188], [8.59, -0.57, 17.29], [1.581, 5.789, 13.906], [2.214, 6.508, 17.287], [4.386, 6.991, 15.638], [9.484, 1.384, 18.965], [6.551, -0.284, 15.407], [8.271, 5.192, 15.106], [1.279, 0.54, 15.266], [3.583, 3.371, 15.546], [2.398, 4.624, 15.09], [4.6, 3.383, 20.292], [1.737, 1.263, 19.001], [3.192, -0.315, 17.068], [9.116, 0.401, 14.764], [9.284, 6.724, 15.698], [4.593, 6.515, 20.489], [9.725, -0.648, 20.29], [5.264, 4.303, 15.676], [8.17, -0.682, 15.617]]}, "run_times": ["melt and quench of 2 cells with the learned potential PET-MAD, 64 runs (172 atoms): 3,094 to 6,171 s each on 4 vCPUs (AMD EPYC, Intel Xeon).", "r²SCAN relaxation, 128 runs (172 atoms): 133 to 1,219 s each on 16 vCPUs (AMD EPYC, Intel Xeon).", "HSE06 single point, 4 runs (172 atoms): 680 to 1,584 s each on 16 vCPUs (AMD EPYC, Intel Xeon)."]}